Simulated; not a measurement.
{"formula": "MoS2", "space_group": "P6_3/mmc", "property": "a dopant's or impurity's charge states, levels and formation energy", "of": {"defect": "Zr on Mo's site"}, "series": ["Guests on Mo's site in MoS2 (P6_3/mmc)", "Zr on Mo's site in different crystals"], "results": {"r²SCAN+rVV10": {"method": {"name": "r²SCAN+rVV10 supercell at one k-point, searched from several starting structures in PBEsol, corrected for its size, and set against HSE06's band edges, with the energies of the states that are stable or nearly so from a larger supercell of 114 atoms at four k-points", "program": "VASP 6.6.1 for the supercells and the alignment of the band edges, and our DFT code for the host's permittivities, gap in HSE06 and competing phases, with our own scripts for the search, the relaxations and the size correction", "known_error": "As it's run here, against 33 measured levels of 4d and 5d metals on a site (21 in Si or Ge), this method was 0.18 eV off on average, or 14% of the gap (35% at worst), and mostly too high, where guessing mid-gap is 26% off. Any that it didn't find in the gap (5) count as at its edge. That passed our mark. The tests of the method as it's run here weren't blind: the calculation, and our rules for which values count, were refined after results on those cases had been seen, though nothing was fitted to them. Formation energies were checked only for 8 interstitial 3d metals in Si, and were 0.43 eV (16%) from measured ones on average, and mostly too low.", "formation_energies": "They are VASP's, all lowered by 0.04 eV, which is our DFT code's difference from it on single points at a charge of −2, each with its own elements. That is because VASP's PAW files here are lighter."}, "values": {"host_band_gap_in_HSE06_eV": 1.48, "stable_charges": [0, -1, -2], "transition_levels": [{"charges": "0/-1", "above_valence_band_eV": 0.32, "below_conduction_band_eV": 1.16}, {"charges": "-1/-2", "above_valence_band_eV": 0.67, "below_conduction_band_eV": 0.81}], "formation_energy_with_fermi_level_at_valence_band_top_eV": {"+1": 2.16, "0": 1.6, "-1": 1.92, "-2": 2.59}, "formation_energy_with_fermi_level_in_mid_gap_eV": 1.11, "growth_for_these_energies": {"favours_the_defect": "most", "chemical_potentials_from_elements_at_0_K_eV": {"Zr": -2.75, "Mo": -0.32}, "in_equilibrium_with": ["solid ZrS₂ from the Materials Project"]}, "unpaired_electrons": {"0": 0, "-1": 1, "-2": 0}, "capture_of_a_carrier": {"check_of_the_relaxation_energy": {"method": "r²SCAN+rVV10 in VASP, on its own structures, corrected for each cell's size", "in_the_first_supercell_at_one_k_point_eV": 0.03, "in_114_atoms_with_four_k_points_eV": 0.01}, "charge_before": -1, "captures": "electron", "zero_phonon_line_eV": 0.81, "relaxation_energy_eV": 0.03, "mean_phonon_energy_meV": null, "huang_rhys_factor": null, "classical_barrier_to_nonradiative_capture_eV": null, "emission_peak_if_radiative_eV": 0.78, "emission_width_at_300_K_eV": 0.09}}, "bader_charges": {"method": "Bader's partition of r²SCAN+rVV10's density in our DFT code, on VASP's structures and spins, in units of e. They are usually much smaller than formal charges.", "by_the_cell's_charge": {"0": {"guest": 1.89, "atom_that_it_replaces": 1.32, "nearest_neighbours": [{"element": "S", "count": 6, "mean_charge": -0.77, "in_the_perfect_crystal": -0.66}]}, "−1": {"guest": 1.87, "atom_that_it_replaces": 1.32, "nearest_neighbours": [{"element": "S", "count": 6, "mean_charge": -0.79, "in_the_perfect_crystal": -0.66}]}, "−2": {"guest": 1.84, "atom_that_it_replaces": 1.32, "nearest_neighbours": [{"element": "S", "count": 6, "mean_charge": -0.82, "in_the_perfect_crystal": -0.66}]}}}, "second_code": {"method": "Our DFT code repeated the stable states in r²SCAN+rVV10 as single points on VASP's structures and spins, with its own PAW files and its own energies of the elements. It then searched each for a lower electronic state, with the spin free and the atoms held. The structures, the band edges, any change in a larger supercell and any hydrogen-like estimate are taken from the first calculation, so those aren't checked.", "levels_above_valence_band": {"(0/−1)": {"VASP_eV": 0.32, "dft_eV": 0.31, "difference_as_percent_of_the_gap": -0.4}, "(−1/−2)": {"VASP_eV": 0.67, "dft_eV": 0.65, "difference_as_percent_of_the_gap": -1.2}}, "formation_energy_from_the_elements_in_mid_gap": {"VASP_eV": -1.28, "dft_eV": -1.32, "difference_as_percent": -3.1}, "search_by_charge": {"0": "It found no state more than 0.05 eV lower.", "−1": "It found no state more than 0.05 eV lower.", "−2": "It found no state more than 0.05 eV lower."}}, "g0w0": {"method": "Our DFT code ran G₀W₀ from r²SCAN, without spin–orbit coupling, on the host's own cell, with a k-mesh of 5×5×2, and on the defect's closed shells, with the supercell's 54 sites and one k-point. A closed shell's quasiparticle gives the level with the atoms held, and our own code corrects that for the cell's size, taking its charge as a point. It also adds the change that treating the layers as dielectric slabs makes to r²SCAN+rVV10's level in that cell. VASP's energy of the relaxation that follows is added where an electron leaves, and subtracted where one arrives. A level that takes several electrons at once is the mean of its steps. These levels weren't converged in the cell's size or checked against measurements, and a d or f level can depend strongly on the functional from which G₀W₀ starts.", "host's_gap_eV": 1.41, "levels": {"(0/−1)": {"r²SCAN+rVV10's_level_as_percent_of_HSE06's_gap": 21, "G₀W₀'s_level_above_its_valence_band_eV": 0.24, "as_percent_of_its_gap": 17, "steps": [{"from_charge": 0, "to_charge": -1, "G₀W₀'s_level_with_the_atoms_held_eV": 0.2, "r²SCAN+rVV10's_relaxation_energy_eV": 0.02, "change_in_a_larger_supercell_eV": 0.07}]}, "(−1/−2)": {"r²SCAN+rVV10's_level_as_percent_of_HSE06's_gap": 45, "G₀W₀'s_level_above_its_valence_band_eV": 0.62, "as_percent_of_its_gap": 44, "steps": [{"from_charge": -2, "to_charge": -1, "G₀W₀'s_level_with_the_atoms_held_eV": 0.57, "r²SCAN+rVV10's_relaxation_energy_eV": 0.01, "change_in_a_larger_supercell_eV": 0.04}]}}}}, "HSE06": {"method": {"name": "HSE06 supercell at one k-point, with the atoms relaxed from where r²SCAN+rVV10 left them after a search in PBEsol, and corrected for its size, with r²SCAN+rVV10's changes of energy in a larger supercell of 114 atoms at four k-points", "program": "Our DFT code, after the semilocal runs in VASP 6.6.1, with our own scripts for the search, the relaxations and the size correction", "known_error": "As it's run here, against 33 measured levels of 4d and 5d metals on a site (21 in Si or Ge), this method was 0.12 eV off on average, or 10% of the gap (32% at worst), and mostly too high, where guessing mid-gap is 26% off. Any that it didn't find in the gap (6) count as at its edge. That passed our mark. The tests of the method as it's run here weren't blind: the calculation, and our rules for which values count, were refined after results on those cases had been seen, though nothing was fitted to them."}, "values": {"host_band_gap_eV": 1.35, "stable_charges": [0, -1, -2], "transition_levels": [{"charges": "0/-1", "above_valence_band_eV": 0.12, "below_conduction_band_eV": 1.23}, {"charges": "-1/-2", "above_valence_band_eV": 0.48, "below_conduction_band_eV": 0.86}], "capture_of_a_carrier": {"check_of_the_relaxation_energy": {"method": "r²SCAN+rVV10 in VASP, on its own structures, corrected for each cell's size", "in_the_first_supercell_at_one_k_point_eV": 0.03, "in_114_atoms_with_four_k_points_eV": 0.01}, "charge_before": -1, "captures": "electron", "zero_phonon_line_eV": 0.86, "relaxation_energy_eV": 0.02, "mean_phonon_energy_meV": null, "huang_rhys_factor": null, "classical_barrier_to_nonradiative_capture_eV": null, "emission_peak_if_radiative_eV": 0.84, "emission_width_at_300_K_eV": 0.08}}}, "DD-RSH-CAM": {"method": {"name": "DD-RSH-CAM supercell at one k-point, with the atoms relaxed from where r²SCAN+rVV10 left them after a search in PBEsol, and corrected for its size, with r²SCAN+rVV10's changes of energy in a larger supercell of 114 atoms at four k-points", "program": "Our DFT code, after the semilocal runs in VASP 6.6.1, with our own scripts for the search, the relaxations and the size correction", "known_error": "As it's run here, against 31 measured levels of 4d and 5d metals on a site (21 in Si or Ge), this method was 0.17 eV off on average, or 13% of the gap (32% at worst), and mostly too high, where guessing mid-gap is 25% off. Any that it didn't find in the gap (6) count as at its edge. That passed our mark. It gave no value for 2 more. The tests of the method as it's run here weren't blind: the calculation, and our rules for which values count, were refined after results on those cases had been seen, though nothing was fitted to them."}, "values": {"host_band_gap_eV": 1.38, "stable_charges": [0, -1, -2], "transition_levels": [{"charges": "0/-1", "above_valence_band_eV": 0.16, "below_conduction_band_eV": 1.22}, {"charges": "-1/-2", "above_valence_band_eV": 0.52, "below_conduction_band_eV": 0.86}], "capture_of_a_carrier": {"check_of_the_relaxation_energy": {"method": "r²SCAN+rVV10 in VASP, on its own structures, corrected for each cell's size", "in_the_first_supercell_at_one_k_point_eV": 0.03, "in_114_atoms_with_four_k_points_eV": 0.01}, "charge_before": -1, "captures": "electron", "zero_phonon_line_eV": 0.86, "relaxation_energy_eV": 0.02, "mean_phonon_energy_meV": null, "huang_rhys_factor": null, "classical_barrier_to_nonradiative_capture_eV": null, "emission_peak_if_radiative_eV": 0.84, "emission_width_at_300_K_eV": 0.08}}}}, "agreement": "The functionals r²SCAN+rVV10, HSE06 and DD-RSH-CAM agree that this defect can turn negative (an acceptor level), and that it is stable at a charge of 0, −1 and −2. A level counts here however deep it is, and needn't dope the crystal. Of the levels that can be compared, (0/−1) differs most: r²SCAN+rVV10, HSE06 and DD-RSH-CAM put it 22%, 9% and 12% of the way up their gaps, and differ by 13% of the gap. These results aren't independent: the hybrids start from r²SCAN+rVV10's structures and spins, or from each other's, and try no other charge, and r²SCAN+rVV10 takes HSE06's band edges.", "formation_energy_from_the_elements_in_mid_gap": {"about": "The guest comes from its element at 0 K, and any atom that it replaces returns to its own, so no compound limits their chemical potentials. The Fermi level is in the middle of HSE06's gap, and each method has its own lowest charge there. The elements have r²SCAN's structures and magnetic orders in each method, but for weak moments and moves worth under 0.05 eV, and any change that r²SCAN found in a larger supercell is added in each. Unless it's noted otherwise, the r²SCAN and rev-vdW-DF2 values are VASP's, shifted by our DFT code's difference from it on single points in r²SCAN. The HSE06 value comes from the same code and supercells as its levels, with no dispersion forces. The rev-vdW-DF2 value comes from single points in VASP on r²SCAN's structures and spins, at each charge within 0.5 eV of the lowest in r²SCAN. HSE06's and rev-vdW-DF2's formation energies haven't been checked against measurements. HSE06's value rests on elemental Mo and Zr, and a hybrid is poorly suited to a metal with partly filled d bands.", "r²SCAN+rVV10": {"program": "VASP, shifted towards our DFT code", "charge": -2, "energy_eV": -1.32}, "HSE06": {"program": "our DFT code", "charge": -2, "energy_eV": -1.41, "by_charge_with_fermi_level_at_valence_band_top_eV": {"0": -0.67, "−1": -0.55, "−2": -0.07}}, "rev-vdW-DF2": {"program": "VASP, shifted towards our DFT code", "charge": -2, "energy_eV": -1.23}, "agreement": {"on_the_sign": "they agree", "spread_eV": 0.18, "spread_as_percent_of_the_mean_size": 14}}, "explaining_quantities": {"about": "These are for the first supercell, and the charges that came out stable, except those whose energy is only an estimate. Each functional relaxes from the last one's structure, and stops once it's predicted to gain under 8 meV more (16 in r²SCAN, after its first step), so distances may be a few hundredths of an Å off its own minimum, or still the last one's. One k-point can split bonds that should be equal, by as much as 6% for a soft centre in a narrow gap, and so a splitting of that size doesn't show a real distortion. A guest's move off its site may be false too. Orbitals are Kohn–Sham ones at the supercell's one k-point, which misses the band edges, and count from that functional's own valence-band top with no correction for the cell's charge, so they aren't transition levels. The nearest atoms needn't all be bonded.", "host_band_edges_on_r²SCAN+rVV10's_structure_with_the_mean_potentials_aligned": {"r²SCAN+rVV10": {"valence_band_top_eV": 0.0, "conduction_band_bottom_eV": 1.02}, "HSE06": {"valence_band_top_eV": -0.29, "conduction_band_bottom_eV": 1.19}}, "host_static_permittivity_in_r²SCAN_principal_values": [5.8, 14.8, 14.8], "r²SCAN+rVV10": {"moments_and_shares": "within VASP's atomic spheres", "nearest_atoms_of_the_replaced_atom_Å": {"S": [2.4, 2.4, 2.4, 2.4, 2.4, 2.41]}, "by_charge": {"0": {"no_atom_moved_in_this_functional": true, "nearest_atoms_Å": {"S": [2.49, 2.49, 2.51, 2.51, 2.51, 2.51]}, "guest_off_its_site_Å": 0.01, "largest_move_of_a_host_atom_Å": 0.11, "the_cell's_moment_μB": 0, "highest_filled_orbital": {"eV": -0.4, "percent_on_the_guest": 8}, "lowest_empty_orbital": {"eV": -0.01, "percent_on_the_guest": 7}}, "-1": {"no_atom_moved_in_this_functional": true, "nearest_atoms_Å": {"S": [2.49, 2.49, 2.51, 2.51, 2.51, 2.51]}, "guest_off_its_site_Å": 0.01, "largest_move_of_a_host_atom_Å": 0.11, "the_cell's_moment_μB": 1, "moment_on_the_guest_μB": 0.06, "highest_filled_orbital": {"eV": 0.06, "percent_on_the_guest": 7}, "lowest_empty_orbital": {"eV": 0.25, "percent_on_the_guest": 8}}, "-2": {"no_atom_moved_in_this_functional": true, "nearest_atoms_Å": {"S": [2.5, 2.5, 2.51, 2.51, 2.51, 2.51]}, "guest_off_its_site_Å": 0.03, "largest_move_of_a_host_atom_Å": 0.13, "the_cell's_moment_μB": 0, "highest_filled_orbital": {"eV": 0.39, "percent_on_the_guest": 8}, "lowest_empty_orbital": {"eV": 1.16, "percent_on_the_guest": 0}}}}, "HSE06": {"moments_and_shares": "Hirshfeld's and Voronoi's, in our DFT code", "nearest_atoms_of_the_replaced_atom_Å": {"S": [2.39, 2.39, 2.39, 2.39, 2.39, 2.39]}, "by_charge": {"0": {"no_atom_moved_in_this_functional": true, "nearest_atoms_Å": {"S": [2.48, 2.48, 2.49, 2.49, 2.5, 2.5]}, "guest_off_its_site_Å": 0.01, "largest_move_of_a_host_atom_Å": 0.11, "the_cell's_moment_μB": 0, "highest_filled_orbital": {"eV": -0.5, "percent_on_the_guest": 5}, "lowest_empty_orbital": {"eV": 0.23, "percent_on_the_guest": 7}}, "-1": {"no_atom_moved_in_this_functional": true, "nearest_atoms_Å": {"S": [2.48, 2.48, 2.5, 2.49, 2.5, 2.5]}, "guest_off_its_site_Å": 0.01, "largest_move_of_a_host_atom_Å": 0.11, "the_cell's_moment_μB": 1, "moment_on_the_guest_μB": 0.08, "highest_filled_orbital": {"eV": 0.03, "percent_on_the_guest": 7}, "lowest_empty_orbital": {"eV": 0.59, "percent_on_the_guest": 8}}, "-2": {"no_atom_moved_in_this_functional": true, "nearest_atoms_Å": {"S": [2.49, 2.49, 2.5, 2.5, 2.5, 2.5]}, "guest_off_its_site_Å": 0.03, "largest_move_of_a_host_atom_Å": 0.13, "the_cell's_moment_μB": 0, "highest_filled_orbital": {"eV": 0.43, "percent_on_the_guest": 8}, "lowest_empty_orbital": {"eV": 1.51, "percent_on_the_guest": 0}}}}, "DD-RSH-CAM": {"moments_and_shares": "Hirshfeld's and Voronoi's, in our DFT code", "nearest_atoms_of_the_replaced_atom_Å": {"S": [2.39, 2.39, 2.39, 2.39, 2.39, 2.39]}, "by_charge": {"0": {"no_atom_moved_in_this_functional": true, "nearest_atoms_Å": {"S": [2.48, 2.48, 2.49, 2.49, 2.5, 2.5]}, "guest_off_its_site_Å": 0.01, "largest_move_of_a_host_atom_Å": 0.11, "the_cell's_moment_μB": 0, "highest_filled_orbital": {"eV": -0.46, "percent_on_the_guest": 6}, "lowest_empty_orbital": {"eV": 0.3, "percent_on_the_guest": 7}}, "-1": {"no_atom_moved_in_this_functional": true, "nearest_atoms_Å": {"S": [2.48, 2.48, 2.49, 2.5, 2.5, 2.5]}, "guest_off_its_site_Å": 0.01, "largest_move_of_a_host_atom_Å": 0.11, "the_cell's_moment_μB": 1, "moment_on_the_guest_μB": 0.07, "highest_filled_orbital": {"eV": 0.04, "percent_on_the_guest": 7}, "lowest_empty_orbital": {"eV": 0.63, "percent_on_the_guest": 8}}, "-2": {"no_atom_moved_in_this_functional": true, "nearest_atoms_Å": {"S": [2.49, 2.49, 2.5, 2.5, 2.5, 2.5]}, "guest_off_its_site_Å": 0.03, "largest_move_of_a_host_atom_Å": 0.13, "the_cell's_moment_μB": 0, "highest_filled_orbital": {"eV": 0.42, "percent_on_the_guest": 8}, "lowest_empty_orbital": {"eV": 1.53, "percent_on_the_guest": 0}}}}}, "structure": {"host": {"relaxed_in": "r²SCAN+rVV10", "relaxed_by": "our DFT code", "cell": {"a": 3.173, "c": 12.436}, "sites": [["Mo", "2c", "1/3", "2/3", 0.25], ["S", "4f", "1/3", "2/3", 0.6249]], "starting_structure": "a measured one from the Crystallography Open Database"}, "defect_in_r²SCAN+rVV10": {"supercell_vectors_Å": [[9.52, 0.0, 0.0], [4.76, 8.244, 0.0], [0.0, 0.0, 12.436]], "the_16_nearest_atoms_from_the_guest_by_charge_Å": {"0": [["S", -1.66, -0.95, 1.59], ["S", -1.66, -0.95, -1.58], ["S", 1.69, -0.96, 1.58], ["S", 1.69, -0.96, -1.58], ["S", 0.01, 1.95, -1.58], ["S", 0.01, 1.95, 1.58], ["Mo", -1.61, -2.76, 0.0], ["Mo", -3.19, -0.01, 0.0], ["Mo", 1.63, -2.76, 0.0], ["Mo", -1.57, 2.79, 0.0], ["Mo", 3.21, -0.01, 0.0], ["Mo", 1.59, 2.79, 0.0], ["S", 0.02, -3.64, -1.53], ["S", 0.02, -3.64, 1.54], ["S", -3.15, 1.85, -1.54], ["S", -3.15, 1.85, 1.54]], "-1": [["S", -1.66, -0.96, 1.59], ["S", -1.66, -0.95, -1.59], ["S", 1.69, -0.95, -1.59], ["S", 1.69, -0.96, 1.59], ["S", 0.01, 1.94, 1.59], ["S", 0.01, 1.95, -1.59], ["Mo", -1.61, -2.76, 0.0], ["Mo", -3.2, -0.01, 0.0], ["Mo", 1.62, -2.76, 0.0], ["Mo", -1.58, 2.79, 0.0], ["Mo", 3.21, -0.01, 0.0], ["Mo", 1.59, 2.79, 0.0], ["S", 0.01, -3.65, -1.54], ["S", 0.01, -3.65, 1.54], ["S", -3.16, 1.84, 1.54], ["S", -3.16, 1.84, -1.54]], "-2": [["S", -1.66, -0.96, 1.6], ["S", -1.66, -0.95, -1.61], ["S", 1.68, -0.95, -1.6], ["S", 1.68, -0.95, 1.6], ["S", 0.01, 1.94, 1.6], ["S", 0.01, 1.94, -1.6], ["Mo", -1.61, -2.76, 0.0], ["Mo", 1.62, -2.76, 0.0], ["Mo", -1.58, 2.78, 0.0], ["Mo", -3.2, -0.01, 0.0], ["Mo", 3.21, -0.01, 0.0], ["Mo", 1.59, 2.79, 0.0], ["S", 0.01, -3.65, 1.54], ["S", 0.01, -3.65, -1.54], ["S", -3.16, 1.84, 1.54], ["S", -3.16, 1.84, -1.54]]}}}, "notes": {"on all the methods": ["Charges from +2 to −2 were calculated, in a supercell of 54 atoms whose images lie 9.5 Å apart. There, at one mean-value k-point, away from Γ, VASP relaxed 32 defect structures with PBEsol, and then, with r²SCAN+rVV10, the best at each charge that the defect held. A relaxation stops, often at its first step in the second functional, once it is predicted to gain under 4 meV more in the first or 8 meV in the second (16 after its first step), and that gain is counted. One that runs out of steps may have up to 50 meV left. The size correction (after Kumagai and Oba) uses a static permittivity of 5.8 to 14.8 by axis. That correction takes the crystal as uniform, and served for the search's comparisons of sites, structures and spins in PBEsol and r²SCAN+rVV10, and for relaxation energies. For the formation energies and levels it was then replaced, in each functional and supercell, by a like correction for a Gaussian charge in a stack of dielectric slabs, one for each layer, with 0.7 Å of vacuum between them and the same overall permittivities. That includes a dipole across the nearest gap between layers, whose size was matched to the far atoms' potentials. None of the tests against measurements used the slabs. Of the structures in PBEsol, 12 began from random distortions, at charges of 0, −1 and −2. Where PBEsol left other forms near the best there, the lowest few were relaxed in r²SCAN+rVV10 too. That stage found no clearly lower state that is counted.", "An electron that might trap itself beside it wasn't sought.", "Only the nearest neighbours are listed, so longer bonds may be left out.", "Every value leaves out spin–orbit coupling, which in r²SCAN+rVV10 hardly changes the host's gap.", "The host was relaxed with its symmetry kept. On a coarser k-mesh that both codes took, VASP's gap with the supercell's PAW files differs from our DFT code's in HSE06 by +0.013 eV (+0.9%), and in DD-RSH-CAM by +0.011 eV (+0.7%).", "DD-RSH-CAM's share of exact exchange comes from the electronic permittivity in r²SCAN, and wasn't made self-consistent. Fitted to the screening in the random-phase approximation on r²SCAN's bands, its inverse range is 1.39 Å⁻¹.", "The search can still miss a lower structure. In 91 settled defects of a random sample, twelve further random starting structures at each charge that they held lowered the least energy at some Fermi level by over 0.1 eV in 11, in r²SCAN's first supercell. The median of those falls was 0.4 eV (17% of the gap), and the largest 1.9 eV. Counting unstable charges too, 27 of 424 states fell by over 0.1 eV. This record's values include no such further random structures.", "To scale any error here, 0.1 eV is 6.8% of this crystal's gap in HSE06. The tests and other runs of ours that the methods' notes cite mostly used earlier builds of the programs."], "on r²SCAN+rVV10": ["Aligned by the mean electrostatic potential, HSE06's valence-band top lies 0.29 eV below r²SCAN+rVV10's, and its conduction-band bottom 0.17 eV above r²SCAN+rVV10's, whose gap is 1.02 eV with the supercell's settings. Unless it is said below, a deep level stays put while those edges move, so its depth changes by that edge's shift.", "With r²SCAN+rVV10, VASP also relaxed the states that are stable or nearly so in a larger supercell, of 114 atoms whose images lie 13.8 Å apart, and corrected them likewise. That changed their energies by −0.18 eV at 0, −0.12 eV at −1 and −0.08 eV at −2. In that cell they and the perfect crystal were last relaxed with four k-points in place of one, which by itself changed their energies by up to 0.02 eV. The results include those changes, while the structures and the relaxation that follows a capture are the first cell's. Any other charge takes the change of the nearest one that was repeated. Counting from the valence-band top, the first cell alone gave (0/−1) at 0.25 eV; (−1/−2) at 0.63 eV.", "Where one more hole or electron leaves the structure and the other spins much as they were, the number of such carriers that are taken to move with their band edge grows by at most one, and beyond the stable charges it doesn't fall. ", "At a charge of 0, it has 6 S at 2.50 Å, where Mo had 6 S at 2.40 Å. At a charge of −1, with one unpaired electron and 76% of the atoms' spin on six Mo and one Zr, it has 6 S at 2.50 Å, where Mo had 6 S at 2.40 Å. At a charge of −2, it has 6 S at 2.51 Å, where Mo had 6 S at 2.40 Å.", "At a charge of −1 the defect can capture an electron from the conduction-band bottom, which frees 0.81 eV. The atoms then move, by 0.8 amu^½ Å in mass-weighted distance, and give 0.03 eV to phonons, so the emission peaks at 0.78 eV. They relax too little within the cell for the phonons' energy to be told from noise, but by a classical estimate the band is 0.09 eV wide at half its height at 300 K. As it came, that energy is 47 meV, for a Huang–Rhys factor of 0.6, which is only for information. The two states' parabolas cross 5.5 eV up, which is the classical barrier to capture without light. Any error in HSE06's gap passes into these energies. This isn't the light of a transition within Zr's own d or f shells, which wasn't calculated. With so little relaxation the barrier can't be told from noise either. In our tests of an earlier version of this method in GaN, emission peaks were 0.15 to 0.9 eV too low, or 4 to 26% of its gap.", "Each layer's mean position in its plane was held, since in a supercell one defect can make whole layers slide, as it couldn't in a large crystal. Where Zr has a partly filled d or f shell, its levels are less sure, since r²SCAN misplaces such a shell.", "With the Fermi level less than 0.19 eV below the conduction-band bottom its energy is below zero, so it would form until it had pushed the Fermi level back.", "At a charge of +1, where it isn't stable, the last carriers may be the band's own, which only so small a cell holds near the defect.", "The chemical potentials rest on energies at 0 K in r²SCAN+rVV10, by our DFT code, of the elements, the host and any competing phases, each relaxed within its symmetry and searched for lower magnetic states in small cells. Those phases were picked from lists of known and predicted crystals by earlier calculations and learned potentials' estimates, so one may have been missed. Unmeasured cells that seem to be only the host with a little of the guest weren't counted.", "The formation energy depends only on the difference between the two chemical potentials, and other pairs may give the same."], "on HSE06": ["Our DFT code then relaxed the perfect cell and five of the defect's structures in HSE06, on the same lattice but without dispersion forces. The perfect cell's atoms moved by up to 0.02 Å, which gained 0.14 eV, and the defect's structures were given the same moves beforehand. The valence-band top and the gap of 1.35 eV are HSE06's by our DFT code for the crystal's own cell, whose atoms were relaxed likewise, but on a k-mesh and with its symmetry kept. That narrowed the gap by 0.13 eV.", "At each structure's end our DFT code searched for a lower electronic state, with the net spin free. The atoms were held in that search, so it can miss a state that is lower only once they have moved. For the states that count it found none more than 0.03 eV lower.", "With r²SCAN+rVV10, VASP also relaxed the states that are stable or nearly so in a larger supercell, of 114 atoms whose images lie 13.8 Å apart, and corrected them likewise. That changed their energies by −0.18 eV at 0, −0.12 eV at −1 and −0.08 eV at −2. In that cell they and the perfect crystal were last relaxed with four k-points in place of one, which by itself changed their energies by up to 0.02 eV. HSE06 wasn't run in that cell, and its energies at those charges are given the same changes. Any other charge takes the change of the nearest one that was repeated.", "As the Fermi level rises through the gap, the defect's charge goes from 0 to −1, then −2. (0/−1) lies 0.12 eV above the valence-band top and 1.23 eV below the conduction-band bottom. (−1/−2) lies 0.48 eV above the valence-band top and 0.86 eV below the conduction-band bottom. No positive state was found to be stable in the gap (though the crossing (+1/0) lies only 0.47 eV inside the valence band).", "Counting from the valence-band top, the study from r²SCAN+rVV10's energies, in HSE06's gap of 1.48 eV on r²SCAN's structure, has (0/−1) at 0.32 eV; (−1/−2) at 0.67 eV.", "At a charge of 0, it has 6 S at 2.49 Å, where Mo had 6 S at 2.39 Å. At a charge of −1, with one unpaired electron and 67% of the atoms' spin on six Mo and one Zr, it has 6 S at 2.49 Å, where Mo had 6 S at 2.39 Å. At a charge of −2, it has 6 S at 2.50 Å, where Mo had 6 S at 2.39 Å.", "The defect's own relaxation in HSE06 gained 0.00 eV at +1, 0.00 eV at 0, 0.00 eV at −1 and 0.00 eV at −2.", "At a charge of −1 the defect can capture an electron from the conduction-band bottom, which frees 0.86 eV. The atoms then move, by 0.8 amu^½ Å in mass-weighted distance, and give 0.02 eV to phonons, so the emission peaks at 0.84 eV. They relax too little within the cell for the phonons' energy to be told from noise, but by a classical estimate the band is 0.08 eV wide at half its height at 300 K. As it came, that energy is 48 meV, for a Huang–Rhys factor of 0.5, which is only for information. The two states' parabolas cross 8.0 eV up, which is the classical barrier to capture without light. Any error in HSE06's gap passes into these energies. This isn't the light of a transition within Zr's own d or f shells, which wasn't calculated. With so little relaxation the barrier can't be told from noise either. This hybrid's light, as it's calculated here, wasn't checked against measurement.", "Each layer's mean position in its plane was held, since in a supercell one defect can make whole layers slide, as it couldn't in a large crystal. Where Zr has a partly filled d or f shell, its levels are less sure, since its starting structures and spins come from semilocal functionals, and a hybrid too can misplace such a shell."], "on DD-RSH-CAM": ["Our DFT code then relaxed the perfect cell and five of the defect's structures in DD-RSH-CAM, on the same lattice but without dispersion forces. The perfect cell's atoms moved by up to 0.02 Å, which gained 0.14 eV, and the defect's structures were given the same moves beforehand. The valence-band top and the gap of 1.38 eV are DD-RSH-CAM's by our DFT code for the crystal's own cell, whose atoms were relaxed likewise, but on a k-mesh and with its symmetry kept. That narrowed the gap by 0.11 eV. DD-RSH-CAM's share of exact exchange falls from 100% at short range to 8% at long range, which is the inverse of the crystal's electronic permittivity, and is half way between at 0.3 Å. Where a band edge is made of d levels whose shell isn't full, DD-RSH-CAM's gap can be far too wide: by 1 to 3 eV in the monoxides from MnO to NiO (Liu et al., 2020, J. Phys.: Condens. Matter 32, 015502). In our tests it is 0.7 eV too wide in TiO₂, whose shell is empty, and in LiCoO₂, whose cobalt has no moment, it is 6.5 eV where HSE06 gives 4.2.", "At each structure's end our DFT code searched for a lower electronic state, with the net spin free. The atoms were held in that search, so it can miss a state that is lower only once they have moved. For the states that count it found none more than 0.03 eV lower.", "With r²SCAN+rVV10, VASP also relaxed the states that are stable or nearly so in a larger supercell, of 114 atoms whose images lie 13.8 Å apart, and corrected them likewise. That changed their energies by −0.18 eV at 0, −0.12 eV at −1 and −0.08 eV at −2. In that cell they and the perfect crystal were last relaxed with four k-points in place of one, which by itself changed their energies by up to 0.02 eV. DD-RSH-CAM wasn't run in that cell, and its energies at those charges are given the same changes. Any other charge takes the change of the nearest one that was repeated.", "As the Fermi level rises through the gap, the defect's charge goes from 0 to −1, then −2. (0/−1) lies 0.16 eV above the valence-band top and 1.22 eV below the conduction-band bottom. (−1/−2) lies 0.52 eV above the valence-band top and 0.86 eV below the conduction-band bottom. No positive state was found to be stable in the gap (though the crossing (+1/0) lies only 0.42 eV inside the valence band).", "Counting from the valence-band top, the study from r²SCAN+rVV10's energies, in HSE06's gap of 1.5 eV, has (0/−1) at 0.32 eV; (−1/−2) at 0.67 eV. That puts (0/−1) 1.16 eV and (−1/−2) 0.81 eV below HSE06's conduction-band bottom.", "At a charge of 0, it has 6 S at 2.49 Å, where Mo had 6 S at 2.39 Å. At a charge of −1, with one unpaired electron and 67% of the atoms' spin on six Mo and one Zr, it has 6 S at 2.49 Å, where Mo had 6 S at 2.39 Å. At a charge of −2, it has 6 S at 2.50 Å, where Mo had 6 S at 2.39 Å.", "The defect's own relaxation in DD-RSH-CAM gained 0.00 eV at +1, 0.00 eV at 0, 0.00 eV at −1 and 0.00 eV at −2.", "At a charge of −1 the defect can capture an electron from the conduction-band bottom, which frees 0.86 eV. The atoms then move, by 0.8 amu^½ Å in mass-weighted distance, and give 0.02 eV to phonons, so the emission peaks at 0.84 eV. They relax too little within the cell for the phonons' energy to be told from noise, but by a classical estimate the band is 0.08 eV wide at half its height at 300 K. As it came, that energy is 48 meV, for a Huang–Rhys factor of 0.4, which is only for information. The two states' parabolas cross 8.4 eV up, which is the classical barrier to capture without light. Any error in DD-RSH-CAM's gap passes into these energies. This isn't the light of a transition within Zr's own d or f shells, which wasn't calculated. With so little relaxation the barrier can't be told from noise either. This hybrid's light, as it's calculated here, wasn't checked against measurement.", "Each layer's mean position in its plane was held, since in a supercell one defect can make whole layers slide, as it couldn't in a large crystal. Where Zr has a partly filled d or f shell, its levels are less sure, since its starting structures and spins come from semilocal functionals, and a hybrid too can misplace such a shell."]}, "run_times": ["HSE06 single point, with a search for lower states, in our DFT code (54 atoms): 192 s on 8 vCPUs (AMD EPYC).", "HSE06 relaxation, with a search for lower states, in our DFT code (54 atoms): 106 s on 8 vCPUs (AMD EPYC).", "HSE06 band edges of the host in our DFT code (6 atoms): 6 s on 16 vCPUs (AMD EPYC).", "HSE06 relaxation of the host's own cell in our DFT code (6 atoms): 13 s on 8 vCPUs (AMD EPYC).", "HSE06 band edges of the host in our DFT code (6 atoms): 16 s on 8 vCPUs (Intel Xeon).", "HSE06 relaxation, with a search for lower states, in our DFT code, 5 runs (54 atoms): 13 to 27 s each on one H200.", "DD-RSH-CAM single point, with a search for lower states, in our DFT code (54 atoms): 242 s on 8 vCPUs (AMD EPYC).", "DD-RSH-CAM relaxation, with a search for lower states, in our DFT code (54 atoms): 112 s on 8 vCPUs (AMD EPYC).", "DD-RSH-CAM band edges of the host in our DFT code (6 atoms): 6 s on 16 vCPUs (AMD EPYC).", "DD-RSH-CAM relaxation of the host's own cell in our DFT code (6 atoms): 11 s on 8 vCPUs (AMD EPYC).", "DD-RSH-CAM band edges of the host in our DFT code (6 atoms): 17 s on 8 vCPUs (Intel Xeon).", "DD-RSH-CAM relaxation, with a search for lower states, in our DFT code, 5 runs (54 atoms): 20 to 41 s each on one H200.", "HSE06 single point, with a search for lower states, in our DFT code (54 atoms): 12 s on one H100.", "DD-RSH-CAM single point, with a search for lower states, in our DFT code (54 atoms): 15 s on one H100.", "HSE06 single point of a reference in our DFT code, 2 runs (1 to 2 atoms): 11 to 18 s each on 8 vCPUs (AMD EPYC).", "r²SCAN+rVV10 single point, with a search for lower states, in our DFT code, 4 runs (54 atoms): 63 to 180 s each on 8 vCPUs (AMD EPYC, Intel Xeon).", "r²SCAN+rVV10 single point of a reference in our DFT code, 2 runs (1 to 2 atoms): 4 to 15 s each on 8 vCPUs (AMD EPYC, Intel Xeon).", "G₀W₀ of the host in our DFT code (6 atoms): 5 s on 32 vCPUs (AMD EPYC).", "G₀W₀ of a doped supercell in our DFT code, 2 runs (54 atoms): 45 to 65 s each on 16 vCPUs (AMD EPYC)."]}